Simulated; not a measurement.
{"formula": "BaNiCu", "space_group": "P2_1/m", "property": "plasma frequency and Fermi velocity", "method": {"name": "r²SCAN+rVV10", "program": "The DFT code and BoltzTraP2 26.3.1", "known_error": "In our tests on 28 metals, its plasma frequencies missed the measured ones by 13% in the median and were mostly too high, most of all in the magnets Fe and FeSn, at 1.7 and 2.6 times the measured."}, "notes": ["BoltzTraP2 interpolated the bands from 3482 irreducible k-points. The sums over the Fermi surface are at 300 K, without spin–orbit coupling. The plasma frequency is Drude's, unscreened. All electrons are taken to have one mean free path λ, which isn't calculated. Correlations that make electrons heavier are left out.", "These are the figures of the magnetic order that is given, and can change much with that order."], "caution": "The crystal's structure or ground state is in some doubt; see the notes after the results.", "values": {"plasma_frequency_eV": 2.32, "rms_fermi_velocity_1e5_m_per_s": 3.06, "resistivity_times_mean_free_path_1e-16_ohm_m2": 31.4, "lowest_plasma_frequency_eV": 1.42, "highest_plasma_frequency_eV": 2.7, "resistivity_times_mean_free_path_along_best_axis_1e-16_ohm_m2": 22.9, "resistivity_times_mean_free_path_along_worst_axis_1e-16_ohm_m2": 78.6}, "structure": {"cell": {"a": 4.625, "b": 4.089, "c": 8.96, "beta": 93.55}, "sites": [["Ba", "2e", 0.2311, 0.25, 0.2774], ["Ni", "2e", 0.8742, 0.25, 0.9966], ["Cu", "2e", 0.3706, 0.25, 0.9434]], "relaxed_in": "r²SCAN+rVV10", "starting_structure": "a calculated one from the Alexandria database"}, "ground_state": {"method": "r²SCAN+rVV10", "program": "dft", "energy_above_hull_meV_per_atom": 70, "magnetic_order": "antiferromagnetic"}, "notes_on_the_results": {"notes": ["The plasma frequency is 2.70 eV along b, 2.62 at 2° from a and 1.42 at 2° from the normal to the ab plane, with a root mean square of 2.32. On their own k-mesh, these sums have 0.62 states per eV and atom at the Fermi level.", "The resistivity times λ is 22.9 × 10⁻¹⁶ Ω m² along b, 25.5 at 2° from a and 78.6 at 2° from the normal to the ab plane, with a harmonic mean of 31.4.", "The remaining notes are on the crystal's structure and ground state.", "DFT often gives a metal weak moments that the real one lacks, so this one's may not be real."]}, "run_times": {"this_property": ["r²SCAN+rVV10 single point with band energies, 20 runs (12 atoms, 256 k-points, spin-polarised): from 45 s (bands at 68 k-points) to 2.5 min (bands at 386 k-points) on 16 vCPUs, summing to 24 min.", "BoltzTraP2, band interpolation and Boltzmann transport, 4 runs (12 atoms, 18 bands): from 4 s (68 irreducible k-points) to 9 s (1,272 irreducible k-points) on 4 vCPUs (AMD EPYC), summing to 24 s.", "BoltzTraP2, band interpolation and Boltzmann transport (12 atoms, 18 bands, 3,482 irreducible k-points): 48 s on 32 vCPUs (AMD EPYC).", "Together these used 6.8 vCPU-hours."]}}